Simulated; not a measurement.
{"material": "amorphous Hf₅₈Al₄₂ oxynitride with 39% N", "family": "amorphous high-κ oxides", "design": {"base": "Al", "second": "Hf", "second_percent": 58, "third": null, "third_percent": 0, "fourth": null, "fourth_percent": 0, "nitrogen": 39}, "nominal_atomic_percent": {"Al": 16.81, "Hf": 23.22, "N": 23.39, "O": 36.58}, "method": "One cell of this glass, which learned potentials quenched from the melt and DFT then relaxed. One cell's values scatter about the glass's. Springs kept the hot anions from pairing. So fast a quench leaves more disorder than a real glass has, and the composition may really crystallise or unmix. VASP then calculated the cells in r²SCAN+rVV10 at one k-point, without spin. A cell counts as relaxed if no force is over 0.15 eV/Å. A learned potential proposes how the ions follow a strain or a field, and directions in which it slides are pinned. That can leave one cell's modulus a fifth too high. The moduli are Voigt's averages, an upper bound. Neighbours are counted within 1.32 times the cation's usual distance to its three nearest anions, and their means are over the cations. The mean bond length averages each kind of bond's median. The formation energy is from the elements' crystals and molecules, whose runs had their own cutoff and k-meshes, with no correction. The electrons' responses are plain r²SCAN's. The spectrum is of independent electrons on a finer mesh, with the empty bands raised by HSE06's shift. Tauc's line is fitted where α is 30,000 to 200,000 per cm, and no gap is given where it ends well below the cells' lowest transitions. The index is at 633 nm, from ε∞ in a finite field, with that spectrum's dispersion.", "check_against_measurements": {"summary": "Against measurements on dense films and bulk glasses of oxides and oxynitrides, this method's mean error, and its root-mean-square error in a change, were: density 1% low and 5% (45 cases); Young's modulus 18% low and 21% (29 cases); index 1% high and 3% (34 cases); dielectric constant κ 3% low and 37% (76 cases); Tauc gap 13% low and 23% (31 cases, and 1 with no value). Over amorphous materials of all sorts, they were 1% high and 2% for 50 bond lengths, and 1% high and 13% for 53 coordination numbers. No formation energy or thermal conductivity was compared.", "properties": {"density": {"bar": "met", "least_change_taken_as_resolved": "12%"}, "Young's modulus": {"bar": "missed, with an error in a change of 21% (23% among films), against a bar of 11% and 64% for predicting no change", "least_change_taken_as_resolved": "26%"}, "refractive index": {"bar": "missed, with an error in a change of 4.1% among films, against a bar of 3.5% and 19% for predicting no change", "least_change_taken_as_resolved": "7%"}, "dielectric constant κ": {"bar": "missed, with an error in a change of 37% (45% among films), against a bar of 15% and 90% for predicting no change", "least_change_taken_as_resolved": "57%"}, "Tauc gap": {"bar": "missed, with an error in a change of 23%, against a bar of 9% and 39% for predicting no change", "least_change_taken_as_resolved": "26%"}, "mean bond length": {"bar": "missed, with an error in a change of 2.7% among films, against a bar of 2% and 22% for predicting no change", "least_change_taken_as_resolved": "4%"}, "mean coordination number": {"bar": "missed, with an error in a change of 13% (15% among films), against a bar of 10% and 69% for predicting no change", "least_change_taken_as_resolved": "17%"}}}, "atoms_in_the_cell": {"Al": 17, "Hf": 23, "N": 23, "O": 37}, "density_g_per_cm3": 7.701, "youngs_modulus_gpa": 165.209, "mean_coordination": 5.3, "mean_bond_length_angstrom": 2.038, "formation_energy_ev_per_atom": -2.697, "static_dielectric_constant": 20.942, "refractive_index": 2.215, "tauc_gap_ev": 4.006, "bulk_modulus_gpa": 121.759, "shear_modulus_gpa": 64.846, "electronic_dielectric_constant": 4.695, "hse06_gap_between_levels_at_gamma_ev": 4.111, "failures": [], "structure_from_the_learned_potential": {"cubic_cell_side_angstrom": 10.584, "positions_angstrom": {"Al": [[8.485, 8.025, 2.803], [2.949, 6.36, 5.823], [9.507, 2.675, 5.73], [6.023, 6.303, 5.916], [2.019, 3.168, 7.194], [5.01, 10.314, 9.328], [10.344, 9.219, 8.315], [4.444, 3.043, 3.558], [2.653, 9.173, 6.947], [0.568, 0.644, 6.35], [1.246, 4.038, 4.746], [8.777, 5.321, 4.766], [2.741, 7.299, 9.145], [8.756, 3.936, 8.009], [5.698, 6.139, 3.351], [2.565, 9.859, 0.518], [2.136, 2.068, 1.541]], "Hf": [[2.306, 1.348, 4.299], [8.426, 10.306, 0.328], [5.184, 0.265, 1.89], [0.149, 10.242, 2.895], [3.522, 8.431, 3.797], [7.862, 0.815, 7.504], [9.659, 2.955, 2.283], [3.705, 5.454, 1.165], [7.928, 5.585, 0.905], [5.488, 5.371, 9.001], [5.642, 3.052, 6.779], [7.82, 7.859, 8.709], [6.704, 2.787, 10.329], [0.771, 4.709, 10.547], [5.707, 7.94, 0.577], [8.479, 8.547, 5.829], [7.618, 0.813, 4.241], [3.521, 2.648, 9.758], [4.941, 0.134, 6.045], [0.528, 6.468, 2.956], [0.485, 1.621, 9.423], [0.096, 7.593, 0.238], [0.315, 6.028, 7.409]], "N": [[10.37, 4.598, 3.624], [2.634, 7.406, 7.321], [6.987, 3.741, 8.553], [7.231, 7.275, 6.836], [10.282, 8.306, 2.173], [3.201, 9.846, 5.301], [6.882, 10.213, 5.764], [8.675, 9.524, 7.711], [9.888, 5.815, 0.976], [4.201, 6.683, 10.064], [1.781, 6.153, 1.375], [2.236, 1.067, 10.58], [0.979, 2.402, 5.607], [4.612, 2.045, 5.196], [9.353, 4.491, 6.319], [1.836, 4.905, 6.303], [4.932, 4.028, 10.431], [0.917, 1.659, 2.76], [4.612, 6.885, 4.87], [7.054, 6.952, 2.2], [7.895, 3.57, 1.214], [4.346, 9.571, 0.384], [6.905, 6.435, 9.938]], "O": [[0.988, 9.713, 7.237], [4.914, 4.588, 2.769], [6.338, 1.591, 2.93], [5.113, 1.352, 10.297], [0.8, 10.462, 4.713], [7.701, 1.07, 9.676], [3.693, 1.697, 2.487], [8.672, 8.344, 0.119], [1.408, 6.146, 9.3], [9.208, 0.721, 1.858], [2.536, 3.661, 0.834], [10.293, 10.337, 9.776], [6.848, 9.733, 1.427], [8.933, 2.351, 4.041], [7.454, 2.361, 6.035], [2.716, 3.492, 3.904], [5.029, 9.693, 3.418], [3.78, 2.981, 7.785], [1.634, 3.459, 9.005], [10.01, 7.569, 8.847], [10.153, 7.502, 6.358], [2.158, 9.649, 2.3], [1.82, 8.598, 10.075], [9.871, 4.906, 8.928], [9.441, 2.256, 8.104], [6.372, 9.133, 9.374], [1.976, 7.02, 4.305], [9.406, 0.841, 6.032], [10.565, 2.844, 0.41], [4.477, 7.116, 2.17], [8.628, 9.574, 3.826], [5.219, 5.092, 6.947], [3.989, 9.975, 7.889], [9.009, 7.003, 4.187], [5.787, 1.154, 7.726], [6.921, 5.366, 4.627], [1.526, 1.415, 7.733]]}}, "structure_relaxed_by_dft": {"cubic_cell_side_angstrom": 10.571, "positions_angstrom": {"Al": [[8.471, 8.036, 2.787], [2.942, 6.361, 5.809], [9.481, 2.661, 5.778], [6.012, 6.293, 5.896], [2.02, 3.164, 7.186], [5.01, 10.302, 9.313], [10.332, 9.202, 8.311], [4.427, 3.054, 3.548], [2.647, 9.163, 6.947], [0.567, 0.631, 6.341], [1.236, 4.028, 4.744], [8.774, 5.318, 4.762], [2.736, 7.286, 9.132], [8.733, 3.94, 8.014], [5.687, 6.145, 3.348], [2.567, 9.839, 0.521], [2.131, 2.066, 1.539]], "Hf": [[2.32, 1.348, 4.308], [8.412, 10.288, 0.33], [5.179, 0.267, 1.893], [0.136, 10.245, 2.902], [3.493, 8.429, 3.763], [7.842, 0.796, 7.507], [9.642, 2.943, 2.286], [3.703, 5.45, 1.169], [7.923, 5.584, 0.907], [5.46, 5.365, 8.968], [5.634, 3.037, 6.757], [7.814, 7.832, 8.694], [6.686, 2.79, 10.333], [0.777, 4.7, 10.54], [5.705, 7.928, 0.575], [8.475, 8.55, 5.809], [7.629, 0.83, 4.236], [3.517, 2.636, 9.753], [4.939, 0.113, 6.02], [0.511, 6.469, 2.955], [0.482, 1.616, 9.409], [0.099, 7.596, 0.23], [0.302, 6.008, 7.399]], "N": [[10.353, 4.599, 3.634], [2.64, 7.392, 7.31], [6.962, 3.731, 8.543], [7.215, 7.274, 6.812], [10.26, 8.321, 2.152], [3.178, 9.837, 5.297], [6.892, 10.21, 5.759], [8.663, 9.503, 7.703], [9.885, 5.813, 0.992], [4.2, 6.672, 10.055], [1.781, 6.142, 1.377], [2.235, 1.055, 10.569], [0.976, 2.394, 5.611], [4.596, 2.027, 5.174], [9.341, 4.498, 6.328], [1.838, 4.896, 6.297], [4.923, 4.025, 10.42], [0.919, 1.659, 2.764], [4.6, 6.874, 4.85], [7.037, 6.955, 2.198], [7.896, 3.568, 1.215], [4.349, 9.554, 0.386], [6.882, 6.421, 9.921]], "O": [[0.98, 9.69, 7.229], [4.913, 4.587, 2.763], [6.361, 1.59, 2.892], [5.106, 1.34, 10.29], [0.808, 10.448, 4.709], [7.698, 1.081, 9.67], [3.693, 1.704, 2.474], [8.658, 8.321, 0.106], [1.399, 6.141, 9.298], [9.186, 0.739, 1.854], [2.53, 3.656, 0.83], [10.278, 10.318, 9.767], [6.842, 9.715, 1.439], [8.949, 2.355, 4.063], [7.455, 2.353, 6.031], [2.706, 3.497, 3.896], [5.02, 9.689, 3.438], [3.785, 2.993, 7.784], [1.625, 3.446, 8.993], [9.998, 7.552, 8.824], [10.148, 7.485, 6.336], [2.165, 9.623, 2.31], [1.82, 8.587, 10.057], [9.842, 4.9, 8.945], [9.43, 2.259, 8.054], [6.388, 9.138, 9.372], [1.966, 7.016, 4.294], [9.388, 0.811, 6.025], [10.561, 2.826, 0.415], [4.474, 7.12, 2.166], [8.636, 9.581, 3.823], [5.219, 5.069, 6.909], [3.988, 9.957, 7.88], [9.002, 6.995, 4.153], [5.77, 1.143, 7.715], [6.918, 5.363, 4.614], [1.537, 1.406, 7.726]]}}, "run_times": ["melt and quench on the learned potential PET-MAD-S 1.6 (with VASP's single points, to correct its pressure), 6 runs (97 to 100 atoms): 6,297 to 9,077 s each on 4 vCPUs (AMD EPYC).", "r²SCAN+rVV10 relaxation in VASP, 6 runs (97 to 100 atoms): 225 to 751 s each on 16 vCPUs (AMD EPYC, Intel Xeon).", "r²SCAN response to a field in VASP, 4 runs (97 to 100 atoms): 1,240 to 1,977 s each on 16 vCPUs (AMD EPYC).", "r²SCAN+rVV10 force constants in VASP, 4 runs (97 to 100 atoms): 573 to 1,287 s each on 16 vCPUs (AMD EPYC, Intel Xeon).", "r²SCAN+rVV10 elastic constants in VASP, 6 runs (97 to 100 atoms): 691 to 1,427 s each on 16 vCPUs (AMD EPYC, Intel Xeon).", "HSE06 levels in VASP, 4 runs (97 to 100 atoms): 162 to 245 s each on 16 vCPUs (AMD EPYC, Intel Xeon).", "r²SCAN optical spectrum in VASP, 4 runs (97 to 100 atoms): 627 to 848 s each on 16 vCPUs (AMD EPYC)."]}